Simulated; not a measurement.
{"material": "amorphous SiO₂/largely crystalline HfO₂ with an oxide layer of 75% Pb and 25% V", "family": "dipole layers between amorphous silica and largely crystalline hafnia", "design": {"dopant": "Pb", "codopant": "V", "share": 25}, "added_cations_1e14_per_cm2": {"Pb": 5.44, "V": 1.81}, "method": "Learned potentials made this structure. NEP89 quenched the two films, and PET-MAD relaxed them, and then, with every mass set to 25 u, melted the middle of the stack at 5000 K, held it at 3200 K for 4.5 ps, cooled it to 1400 K in 9 ps and then to 100 K, and relaxed it. r²SCAN at 500 eV (PAW, Γ point, dipole correction) then relaxed it for up to 12 steps, towards 0.12 eV/Å. Atoms tagged 0 stayed where the potentials put them, and those tagged 2 moved as one body. The undoped stacks' and crystalline oxides' values were calculated beforehand in the DFT code, with the same PAW files. A threshold shift is the vacuum step of a blank, which is the same stack with a layer of HfO₂, less this stack's.", "check_against_measurements": "This method missed its check: for six elements, differences between mean shifts were 0.32 V off, where 0.25 was allowed and predicting no change gives 0.44. That supports a large change's direction, and not its size. The other quantities are unchecked. No measured shift was compared for Pb. No measured shift was compared for V.", "limits": "There is no silicon channel, gate metal or fixed charge, and the layer was put at the interface by hand. The potentials have no explicit long-range electrostatics. PET-MAD's energies favour large dipoles more than r²SCAN's do, so it probably exaggerates differences between layers. The slab's free faces can set its gap. The melt's height is fixed by an assumed volume for each oxide, which the added thickness mostly repeats.", "note": "This is one small glass. Its step scatters from glass to glass by 0.6 to 1.2 V, depending on the layer, so only the mean of many is a prediction. A state's shares are as the DFT code divides it among the atoms, and another division would give other shares.", "zero_of_the_shifts": "The blank only adds HfO₂ to HfO₂, which should shift nothing, yet its vacuum step lies 0.26 ± 0.05 V from that of the stack with no layer, for an unknown cause. So the zero of these shifts is unsure by about that much, and those from the blank were mostly more negative than the measured ones.", "threshold_shift_of_all_cells_V": {"mean": -0.784, "standard_error": 0.07, "cells": 127, "mean_from_the_stack_with_no_layer": -0.523}, "r2SCAN": {"vacuum_step_hafnia_less_silica_eV": -0.576, "slab_gap_eV": 3.003, "highest_filled_state_shares": {"O": 0.79, "Si": 0.01, "Hf": 0.02, "V": 0.01, "Pb": 0.17}, "lowest_empty_state_shares": {"O": 0.28, "Si": 0.01, "Hf": 0.03, "V": 0.65, "Pb": 0.03}, "threshold_shift_V": -0.701, "largest_force_left_eV_per_angstrom": 0.106, "dopants": {"Pb": {"effective_coordination_number": 3.36, "oxygen_bond_angstrom": 2.363, "share_of_its_oxygens_on_Si": 0.42, "share_of_its_oxygens_on_Hf": 0.58}, "V": {"effective_coordination_number": 3.69, "oxygen_bond_angstrom": 1.72, "share_of_its_oxygens_on_Si": 0.11, "share_of_its_oxygens_on_Hf": 0.56}}, "Si_O_Si_bridges": 44, "oxygens_on_one_Si": 8, "O_O_bonds": 0}, "structure_from_the_learned_potentials": {"cell_angstrom": [10.5, 10.5, 30.0], "elements": "O O O O O O Si O Si Si Si O O O O O Si Si Si O O O O O O Si Si Si O O O Si O O O O Si O O O O Si O O O O Si Si O O Si Si O O Si O O O O O Si Si Si Si O O O Si O O O Si O O Hf O O Hf Hf Hf O O O Hf O O O O Hf O O O Hf O O Hf O O O O Hf O Hf O O Hf O O O O O O Hf Hf Hf O Hf Hf O O O Hf Hf O Hf O O O Hf O Hf O O O O O O O O Hf Hf O O Hf V O O O O Pb Pb O O Pb O V Pb O Pb O Pb O O", "tags": "0100011001001011101011011001110111101000011011110111000011000001101010102222111211211221221221212221112212222111221111111222111212112121212222111111111111111111111", "positions_angstrom": [[2.609, 7.785, 8.367], [8.114, 5.982, 12.65], [5.663, 5.964, 8.584], [4.306, 8.141, 6.419], [8.296, 1.01, 6.255], [4.024, 8.926, 13.261], [0.344, 3.311, 13.866], [8.242, 5.737, 7.579], [5.286, 4.387, 8.518], [9.462, 5.943, 13.634], [10.488, 8.053, 6.533], [6.395, 3.799, 7.508], [3.284, 3.159, 11.527], [2.153, 3.563, 5.799], [5.363, 3.779, 10.013], [1.469, 9.85, 9.262], [2.36, 4.487, 11.758], [8.825, 5.439, 6.092], [1.266, 8.259, 9.134], [3.838, 4.085, 7.856], [4.331, 1.399, 9.772], [3.25, 5.8, 11.963], [0.274, 1.742, 6.089], [7.993, 1.476, 11.87], [6.386, 10.227, 13.233], [6.728, 1.001, 6.586], [0.624, 3.317, 6.333], [5.424, 9.175, 14.077], [7.832, 6.751, 9.862], [10.166, 0.482, 10.847], [6.477, 1.127, 8.213], [5.503, 0.406, 9.274], [9.678, 4.442, 14.15], [6.305, 10.402, 10.593], [1.31, 7.144, 17.256], [6.797, 8.0, 7.603], [0.648, 3.36, 9.493], [1.538, 8.068, 6.015], [9.853, 0.628, 8.283], [2.889, 5.972, 6.344], [6.051, 10.086, 6.162], [0.128, 7.903, 11.954], [1.405, 1.914, 9.474], [4.785, 4.361, 5.439], [0.856, 8.958, 12.891], [1.398, 4.475, 10.398], [4.594, 2.6, 10.844], [0.479, 0.588, 9.456], [9.567, 6.902, 5.795], [9.722, 3.005, 10.298], [6.57, 0.731, 11.982], [7.76, 7.148, 11.44], [9.976, 4.324, 5.763], [4.895, 9.647, 8.483], [7.15, 6.618, 8.396], [6.222, 2.207, 5.602], [9.025, 8.179, 11.646], [1.006, 7.656, 10.59], [7.487, 4.775, 5.33], [0.604, 3.731, 7.887], [3.409, 4.463, 6.322], [5.507, 8.925, 7.165], [6.265, 3.812, 5.888], [9.504, 1.834, 11.461], [0.164, 6.428, 12.671], [0.049, 7.833, 8.184], [10.24, 2.231, 12.826], [2.859, 7.511, 6.783], [6.225, 7.414, 11.789], [9.984, 9.557, 6.184], [0.783, 2.624, 15.246], [9.77, 0.587, 6.676], [8.846, 3.64, 22.656], [1.853, 8.891, 22.663], [7.096, 10.305, 23.142], [3.596, 1.245, 24.67], [7.221, 10.101, 20.932], [8.25, 8.488, 19.48], [1.266, 8.738, 20.665], [5.348, 2.392, 24.244], [6.061, 7.7, 14.45], [3.208, 2.412, 20.395], [3.602, 8.936, 24.622], [3.069, 0.706, 19.206], [9.399, 6.978, 14.883], [1.849, 6.169, 22.854], [7.099, 6.496, 24.666], [10.01, 2.438, 19.922], [7.098, 5.055, 23.14], [1.849, 3.642, 22.659], [4.904, 3.573, 16.54], [5.351, 3.638, 22.657], [3.597, 10.304, 23.145], [6.744, 7.615, 20.522], [8.848, 8.889, 22.66], [5.442, 2.771, 20.583], [0.1, 6.496, 24.668], [5.347, 0.918, 22.856], [7.098, 1.246, 24.666], [0.071, 10.342, 21.095], [2.939, 7.989, 18.169], [4.124, 9.785, 18.229], [8.847, 2.393, 24.241], [3.599, 3.687, 24.616], [2.194, 1.726, 17.7], [1.85, 7.64, 24.246], [1.848, 0.919, 22.855], [0.098, 1.247, 24.668], [3.6, 6.494, 24.666], [3.456, 9.969, 20.964], [5.195, 0.988, 19.64], [0.185, 4.894, 21.022], [0.098, 10.306, 23.144], [3.598, 5.055, 23.14], [0.268, 6.302, 18.755], [6.53, 8.926, 18.302], [6.034, 7.566, 16.608], [5.354, 9.3, 20.201], [7.029, 4.915, 21.042], [1.704, 9.63, 18.937], [9.145, 7.596, 17.774], [5.349, 7.641, 24.242], [1.848, 2.392, 24.244], [0.097, 8.937, 24.619], [5.548, 5.999, 20.077], [4.337, 7.6, 19.681], [1.566, 4.596, 18.664], [8.848, 0.916, 22.854], [2.051, 4.054, 20.497], [5.346, 8.89, 22.657], [8.894, 0.896, 20.497], [5.388, 4.047, 19.118], [5.349, 6.167, 22.851], [3.726, 5.03, 20.996], [7.096, 8.938, 24.616], [6.555, 5.66, 15.885], [7.098, 3.689, 24.618], [7.432, 2.377, 20.536], [0.095, 3.688, 24.615], [0.098, 5.056, 23.141], [8.849, 7.641, 24.245], [8.849, 6.168, 22.854], [8.882, 10.314, 18.875], [8.868, 4.041, 20.391], [9.311, 8.26, 16.142], [4.107, 7.309, 16.716], [9.15, 5.124, 18.829], [5.182, 9.679, 15.6], [6.214, 6.172, 18.201], [6.105, 0.467, 17.212], [2.502, 3.8, 16.64], [10.438, 9.5, 15.982], [10.035, 7.75, 20.175], [4.048, 7.786, 11.188], [1.927, 7.058, 19.79], [6.177, 4.416, 17.254], [2.094, 8.691, 14.647], [7.407, 3.378, 17.335], [5.862, 5.624, 13.68], [5.512, 1.972, 12.029], [0.019, 1.299, 17.08], [7.812, 8.926, 15.987], [1.565, 4.092, 13.13]]}, "structure_after_r2SCAN": {"cell_angstrom": [10.5, 10.5, 30.0], "elements": "O O O O O O Si O Si Si Si O O O O O Si Si Si O O O O O O Si Si Si O O O Si O O O O Si O O O O Si O O O O Si Si O O Si Si O O Si O O O O O Si Si Si Si O O O Si O O O Si O O Hf O O Hf Hf Hf O O O Hf O O O O Hf O O O Hf O O Hf O O O O Hf O Hf O O Hf O O O O O O Hf Hf Hf O Hf Hf O O O Hf Hf O Hf O O O Hf O Hf O O O O O O O O Hf Hf O O Hf V O O O O Pb Pb O O Pb O V Pb O Pb O Pb O O", "tags": "0100011001001011101011011001110111101000011011110111000011000001101010102222111211211221221221212221112212222111221111111222111212112121212222111111111111111111111", "positions_angstrom": [[2.609, 7.785, 8.367], [8.082, 6.15, 12.574], [5.663, 5.964, 8.584], [4.306, 8.141, 6.419], [8.296, 1.01, 6.255], [4.002, 9.137, 13.074], [0.35, 3.497, 13.767], [8.242, 5.737, 7.579], [5.286, 4.387, 8.518], [9.419, 6.108, 13.565], [10.488, 8.053, 6.533], [6.395, 3.799, 7.508], [3.301, 3.199, 11.526], [2.153, 3.563, 5.799], [5.38, 3.772, 10.0], [1.489, 9.891, 9.171], [2.421, 4.575, 11.682], [8.825, 5.439, 6.092], [1.271, 8.301, 9.11], [3.838, 4.085, 7.856], [4.325, 1.398, 9.784], [3.354, 5.859, 11.84], [0.274, 1.742, 6.089], [8.043, 1.564, 11.82], [6.466, 10.302, 13.176], [6.728, 1.001, 6.586], [0.624, 3.317, 6.333], [5.392, 9.289, 13.912], [7.866, 6.777, 9.831], [10.235, 0.542, 10.841], [6.477, 1.127, 8.213], [5.5, 0.415, 9.272], [9.643, 4.583, 14.005], [6.353, 10.457, 10.563], [1.186, 7.574, 16.956], [6.797, 8.0, 7.603], [0.695, 3.392, 9.479], [1.538, 8.068, 6.015], [9.853, 0.628, 8.283], [2.889, 5.972, 6.344], [6.051, 10.086, 6.162], [0.116, 8.054, 11.916], [1.445, 1.944, 9.443], [4.785, 4.361, 5.439], [0.823, 9.139, 12.826], [1.474, 4.532, 10.319], [4.601, 2.61, 10.844], [0.509, 0.627, 9.428], [9.567, 6.902, 5.795], [9.776, 3.058, 10.274], [6.632, 0.802, 11.935], [7.76, 7.299, 11.369], [9.976, 4.324, 5.763], [4.895, 9.647, 8.483], [7.15, 6.618, 8.396], [6.222, 2.207, 5.602], [9.028, 8.331, 11.549], [1.031, 7.764, 10.586], [7.487, 4.775, 5.33], [0.604, 3.731, 7.887], [3.409, 4.463, 6.322], [5.507, 8.925, 7.165], [6.265, 3.812, 5.888], [9.564, 1.897, 11.439], [0.14, 6.591, 12.631], [0.049, 7.833, 8.184], [10.306, 2.331, 12.788], [2.859, 7.511, 6.783], [6.232, 7.64, 11.639], [9.984, 9.557, 6.184], [0.804, 2.889, 15.17], [9.77, 0.587, 6.676], [8.723, 4.022, 22.353], [1.73, 9.273, 22.36], [6.973, 10.686, 22.838], [3.473, 1.627, 24.367], [7.115, 10.456, 20.645], [8.149, 8.851, 19.304], [1.183, 9.152, 20.357], [5.225, 2.774, 23.941], [5.962, 7.792, 14.263], [3.118, 2.758, 20.166], [3.479, 9.318, 24.318], [3.024, 1.075, 18.93], [9.325, 7.129, 14.81], [1.726, 6.551, 22.55], [6.976, 6.877, 24.362], [9.882, 2.8, 19.554], [6.975, 5.436, 22.837], [1.726, 4.023, 22.356], [4.899, 3.732, 16.324], [5.228, 4.02, 22.354], [3.474, 10.686, 22.841], [6.624, 7.96, 20.294], [8.725, 9.271, 22.356], [5.325, 3.088, 20.334], [-0.023, 6.877, 24.364], [5.224, 1.299, 22.552], [6.976, 1.628, 24.363], [-0.052, 10.728, 20.791], [2.862, 8.356, 17.872], [4.048, 10.127, 17.94], [8.724, 2.774, 23.938], [3.476, 4.069, 24.312], [2.16, 2.164, 17.501], [1.727, 8.022, 23.942], [1.726, 1.301, 22.552], [-0.025, 1.629, 24.365], [3.477, 6.875, 24.363], [3.324, 10.313, 20.67], [5.116, 1.32, 19.367], [0.074, 5.252, 20.716], [-0.025, 10.688, 22.841], [3.476, 5.436, 22.836], [0.176, 6.696, 18.473], [6.449, 9.207, 18.065], [5.971, 7.779, 16.41], [5.248, 9.633, 19.934], [6.933, 5.286, 20.746], [1.608, 10.057, 18.629], [9.038, 7.971, 17.576], [5.226, 8.023, 23.938], [1.725, 2.774, 23.94], [-0.026, 9.319, 24.316], [5.423, 6.344, 19.832], [4.249, 7.95, 19.395], [1.472, 4.984, 18.377], [8.725, 1.298, 22.55], [1.938, 4.396, 20.2], [5.224, 9.271, 22.353], [8.765, 1.28, 20.2], [5.226, 4.365, 18.876], [5.226, 6.548, 22.548], [3.58, 5.414, 20.702], [6.973, 9.32, 24.313], [6.518, 5.826, 15.715], [6.975, 4.07, 24.314], [7.317, 2.745, 20.289], [-0.028, 4.07, 24.311], [-0.025, 5.438, 22.838], [8.726, 8.023, 23.941], [8.726, 6.55, 22.55], [8.728, 10.679, 18.598], [8.754, 4.415, 20.077], [9.236, 8.543, 15.928], [4.037, 7.509, 16.527], [9.048, 5.535, 18.553], [5.126, 9.793, 15.427], [6.16, 6.431, 17.988], [6.105, 0.703, 16.924], [2.494, 4.165, 16.398], [10.301, 9.822, 15.71], [9.963, 8.126, 19.913], [4.046, 7.903, 11.092], [1.841, 7.474, 19.479], [6.111, 4.625, 17.09], [2.062, 9.3, 14.564], [7.365, 3.622, 17.294], [5.838, 5.679, 13.563], [5.543, 2.012, 12.016], [-0.034, 1.632, 17.0], [7.714, 9.147, 15.724], [1.57, 4.277, 13.036]]}, "run_times": ["melt and quench of 2 cells with the learned potential PET-MAD, 64 runs (163 atoms): 3,244 to 5,828 s each on 4 vCPUs (AMD EPYC, Intel Xeon).", "r²SCAN relaxation, 127 runs (163 atoms): 108 to 819 s each on 16 vCPUs (AMD EPYC, Intel Xeon).", "HSE06 single point, 4 runs (163 atoms): 756 to 891 s each on 16 vCPUs (AMD EPYC)."]}